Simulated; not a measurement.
{"formula": "Na7Co2O6", "space_group": "C2/c", "property": "relaxed structure and ground state", "method": {"name": "BEEF-vdW", "program": "VASP 6.6.1", "in_general": "The crystal is relaxed with density functional theory in VASP, a plane-wave PAW code, using BEEF-vdW, a nonlocal van der Waals functional that was trained on molecules, solids and surfaces, with spin. DFT starts from a learned potential's guess (PET-MAD or PET-OMat) where that lies near the starting structure, and from the starting structure too where the guess goes far. A few collinear magnetic orders are tried wherever a moment survives, and the relaxation keeps the starting symmetry unless such an order lowers it. All this is at 0 K, for perfectly ordered crystals, without zero-point energy, spin–orbit coupling or a Hubbard U. VASP gives the energies, forces and stresses, and our own optimiser moves the atoms and the cell, with the stress corrected for the finite cutoff.", "caveats": ["The ground state's runs didn't search the filling of the open d or f shell, so a state of lower energy, perhaps with a gap, may have been missed."]}, "values": {"volume_Å3_per_atom": 14.83, "density_g_per_cm3": 2.8, "formation_energy_eV_per_atom": -1.323, "band_gap_eV": 0.0, "magnetic_order": "antiferromagnetic", "net_spin_moment_μB_per_formula_unit": 0.0, "largest_atomic_spin_moment_μB": 2.4}, "structure": {"cell": {"a": 14.872, "b": 5.818, "c": 10.658, "beta": 105.19}, "sites": [["Na", "4e", 0, 0.0723, 0.25], ["Na", "8f", 0.06, 0.3633, 0.6494], ["Na", "8f", 0.1686, 0.4069, 0.4058], ["Na", "8f", 0.2235, 0.0383, 0.8064], ["Co", "8f", 0.1249, 0.116, 0.0388], ["O", "8f", 0.095, 0.2329, 0.8759], ["O", "8f", 0.1209, 0.2707, 0.1888], ["O", "8f", 0.1743, 0.1719, 0.5829]], "relaxed_in": "BEEF-vdW", "starting_structure": "a measured one from the Crystallography Open Database", "before_relaxation": {"space_group": "C2/c", "cell": {"a": 14.603, "b": 5.813, "c": 10.586, "beta": 104.97}, "sites": [["Na", "4e", 0, 0.0718, 0.25], ["Na", "8f", 0.0603, 0.3633, 0.6507], ["Na", "8f", 0.167, 0.4054, 0.4053], ["Na", "8f", 0.2239, 0.0334, 0.806], ["Co", "8f", 0.1238, 0.1159, 0.039], ["O", "8f", 0.0958, 0.2322, 0.8764], ["O", "8f", 0.1205, 0.2742, 0.1872], ["O", "8f", 0.1733, 0.1696, 0.5803]]}}, "measured": ["Measured at an unlisted temperature: a = 14.603 Å, b = 5.813 Å, c = 10.586 Å and β = 104.97° (Sofin et al., Solid State Sciences 6, 1163, 2004; COD 1534980). The relaxed volume is 2.5% larger. In the measured cell, the relaxed fractional coordinates put every atom within 0.04 Å of its measured place."], "notes_on_the_results": {"notes": ["Relaxed Na₇Co₂O₆: space group C2/c, 30 atoms in the primitive cell, 14.83 Å³ per atom, 2.80 g/cm³", "Neighbours: Na1 has 4 O (2 at 2.37 and 2 at 2.44 Å) [NaO₄, with angles of 87, 98, 122 and 125°]. Na2 and Na3 have 4 O at 2.29 to 2.45 Å [NaO₄, with angles of 88 to 130°]. Na4 has 5 O at 2.43 to 2.70 Å [distorted NaO₅ square pyramid]. Co has 3 O (1 at 1.81, 1 at 1.84 and 1 at 1.85 Å) [CoO₃ trigonal plane]. O1, O2 and O3 have 1 Co at 1.81 to 1.85 Å and 5 Na at 2.29 to 2.70 Å. The shortest Na–Na distance is 2.98 Å, Na–Co 2.98 Å and Co–Co 3.83 Å.", "Formation energy: −1.323 eV per atom, from bcc Na (space group Im-3m), ferromagnetic hcp Co (space group P6_3/mmc) and O₂ molecules.", "Magnetism: antiferromagnetic, with no net moment. Spins are opposed in all of the Co–Co pairs at 3.83 Å and in all at 4.31 Å. The spins form alternating (010) layers, 1.4 to 1.6 Å apart. The moments within atomic spheres, whose radii are about 0.4 of each atom's shortest bond and so grow with it, are Co ±2.40, O1 ±0.26, O2 ±0.26, O3 ±0.27 μB.", "This is the lowest state found from ten collinear starts. On the structure relaxed from parallel spins, rougher runs with fewer k-points give the states these energies in meV per Co, by the share of Co–Co pairs that are opposed: this order (all at 3.83 Å, all at 4.31 Å and all at 5.50 Å), −8.6; all at 3.83 Å, none at 4.31 Å and none at 5.50 Å, −5.9; none at 3.83 Å, all at 4.31 Å and all at 5.50 Å, −3.7; all at 3.83 Å, none at 4.31 Å and all at 5.50 Å, −0.9; parallel, 0. With the full k-points, and relaxed only where that promised a gain, this state lies 8.5 meV per Co below parallel spins. Relaxing this order promised next to no gain, so its structure is the one to which the parallel start relaxed. The list leaves out further states, from −0.6 up.", "Band gap (BEEF-vdW): none, or under 0.05 eV. Its Fermi level lies less than 0.1 eV above a gap of about 0.7 eV, with 2 electrons between them for every 30 atoms, and less than 0.1 eV below a gap of about 0.4 eV, with 2 holes between them for every 30 atoms. The density of states at the Fermi level, averaged over about 0.1 eV, is 0.66 per eV per atom."]}, "run_times": {"this_calculation": ["The learned potential PET-OMat, first guess at the structure, which DFT may not use (30 atoms): 11 s on 4 vCPUs (AMD EPYC).", "VASP, BEEF-vdW single point, 13 runs: from 3.7 min (30 atoms, 15 k-points, spin-polarised, light settings) to 18 min (60 atoms, 30 k-points, spin-polarised, light settings) on 32 vCPUs, summing to 2.0 h.", "The learned potential PET-OMat, finite-difference Hessian to precondition DFT's relaxation (30 atoms): 9 s on 4 vCPUs (Intel Xeon).", "VASP, BEEF-vdW relaxation (30 atoms, 50 k-points, spin-polarised, 5 steps): 28 min on 32 vCPUs (Intel Xeon).", "VASP, BEEF-vdW single point with band energies (30 atoms, 120 k-points, bands at 91 k-points, spin-polarised): 30 min on 32 vCPUs (AMD EPYC).", "Together these used 96 vCPU-hours."]}}